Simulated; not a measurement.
{"formula": "Mg2B2O5", "space_group": "P1", "property": "refractive index and optical absorption", "method": {"name": "r²SCAN by independent particles, moved to HSE06's gap, without excitons, local fields, phonons or spin–orbit coupling", "program": "dft", "known_error": "In our tests on 54 crystals with direct gaps over 1.2 eV, it missed the refractive index measured below the gap by 3% on average, while Abbe numbers were about a quarter too high, and absorption near the edge was often only half the measured."}, "notes": ["The onsets share the error of HSE06's gap. In our tests on 19 crystals other than halides to which it gave over 6 eV, HSE06 missed the measured gap, mostly an edge of absorption, by 0.65 eV on average, and was usually too narrow.", "The remaining notes are on the crystal's structure and ground state.", "The gap in r²SCAN is typically 20 to 30% too narrow, by our tests."], "structure": {"cell": {"a": 3.074, "b": 4.927, "c": 6.359, "alpha": 67.92, "beta": 86.48, "gamma": 87.74}, "sites": [["Mg", "1a", 0, 0, 0], ["Mg", "1a", 0.5034, 0.4881, 0.6033], ["B", "1a", 0.5772, 0.4275, 0.0997], ["B", "1a", 0.9459, 0.0459, 0.4913], ["O", "1a", 0.0179, 0.1818, 0.6368], ["O", "1a", 0.4704, 0.3196, 0.9408], ["O", "1a", 0.512, 0.7033, 0.093], ["O", "1a", 0.7994, 0.2089, 0.2742], ["O", "1a", 1.0007, 0.7581, 0.539]], "relaxed_in": "r²SCAN", "starting_structure": "a calculated one from the Alexandria database"}, "values": {"refractive_index_at_long_wavelengths": 1.61, "electronic_permittivity": 2.58, "refractive_index_at_589_nm": 1.62, "refractive_index_at_589_nm_by_polarisation": {"at 29° from a": 1.57, "at 49° from c": 1.64, "at 21° from b": 1.65}, "birefringence_at_long_wavelengths": 0.077, "birefringence_at_589_nm": 0.079, "abbe_number": 76, "onset_of_direct_absorption_at_1_per_μm_eV": 7.26, "onset_above_band_gap_eV": 0.74, "onset_of_direct_absorption_at_10_per_μm_eV": 8.53, "direct_absorption_at_589_nm_per_μm": 0, "efficiency_of_an_ideal_solar_cell_0.5_μm_thick_by_direct_absorption_percent": 0.0}, "measured": ["Measured on Mg2B2O5 (suanite, P21/c): refractive index 1.639 (at 589 nm, biaxial crystal)."], "ground_state": {"method": "r²SCAN", "program": "dft", "energy_above_hull_meV_per_atom": 74, "magnetic_order": "none"}, "notes_on_the_results": {"notes": ["Every transition is moved up by 1.14 eV, which makes the least direct gap 6.91 eV, as in HSE06. The band gap in HSE06 is 6.52 eV, and without phonons nothing is absorbed between the two.", "The transition across r²SCAN's least direct gap, at Γ, is weak: its Kane energy 2|p|²/m is 0.73 eV, as a mean over polarisations. The first transition at that point whose mean Kane energy is 1 eV or more lies 0.51 eV higher.", "Direct absorption that is under 1 per μm, but can still matter in a thick piece, begins at the least direct gap of 6.91 eV.", "Some polarisation reaches 1 per μm at 6.93 eV, and at 8.01 eV all of them do, a spread of 1.08 eV. The first polarisation lies at 12° from c and the last at 31° from a, 89° apart.", "Up to 14 eV, the mean ε₂, smoothed by 0.1 eV, has a peak of 3.7 at 10.2 eV.", "The remaining notes are on the crystal's structure and ground state.", "The crystal lies 74 meV per atom above another structure of this formula, a measured one (COD 2004240) in space group P2_1/c."]}, "run_times": {"this_property": ["HSE06 single point with band energies (9 atoms, 72 k-points, bands at 4 k-points): 8 s on 16 vCPUs (AMD EPYC).", "r²SCAN single point with independent-particle optics (9 atoms, 192 k-points, 96-point k-mesh for the optics, 52 bands, k·p interpolation between the k-points): 35 s on 4 vCPUs (Intel Xeon).", "r²SCAN single point with independent-particle optics (9 atoms, 192 k-points, 1 k-point for the optics, 17 empty bands): 22 s on 4 vCPUs (Intel Xeon).", "Together these used 5.9 vCPU-minutes."]}}